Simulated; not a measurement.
{"formula": "ZnV2O6", "space_group": "C2/m", "property": "Bader charges", "method": {"name": "r²SCAN, with Bader's analysis of the density", "program": "our DFT code", "known_error": "In our tests on over 100 crystals, our DFT code's and VASP's mean charges of an element differed by 0.01 e in the median, and by about 0.3 e at most, in perchlorates, where our DFT code's match a calculation with all the electrons."}, "notes": ["Sites are numbered by element in the order of the structure's list, and are given only where an element's atoms differ by 0.05 e or more.", "A Bader charge is not an oxidation state: in a salt it's usually smaller, and in an alloy it also counts how the atoms share the space.", "Our own script averages the atoms' charges, and gives any maximum of the density on a bond between two like atoms of a non-metal or metalloid to those atoms.", "The remaining notes are on the crystal's structure and ground state.", "A measured crystal that otherwise matches it is reported with a distortion to a lower symmetry, which the calculated one lacks.", "In our tests on thirteen oxides of pentavalent V, the gap in r²SCAN was from 13% narrower than the measured one to 30% wider, and more often wider."], "values": {"mean_charges_e": {"Zn": 1.46, "V": 2.32, "O": -1.02}, "charges_of_unlike_sites_e": {"O1": -0.98, "O2": -1.1, "O3": -0.97}, "mean_basin_volumes_Å3": {"Zn": 9.1, "V": 6.7, "O": 12.9}}, "structure": {"cell": {"a": 9.264, "b": 3.478, "c": 6.633, "beta": 110.33}, "sites": [["Zn", "2a", 0, 0, 0], ["V", "4i", 0.1959, 0, 0.6607], ["O", "4i", 0.0379, 0, 0.7276], ["O", "4i", 0.3058, 0, 0.4324], ["O", "4i", 0.3458, 0, 0.8887]], "relaxed_in": "r²SCAN", "starting_structure": "a calculated one from the Alexandria database"}, "ground_state": {"method": "r²SCAN", "program": "our DFT code", "energy_above_hull_meV_per_atom": 4, "magnetic_order": "none"}, "run_times": {"this_property": ["Our DFT code, r²SCAN single point with Bader charges (9 atoms, 480 k-points): 19 s on 4 vCPUs (AMD EPYC)."]}}